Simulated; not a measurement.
{"formula": "Hf3CoSi3", "space_group": "C2/m", "property": "Bader charges", "method": {"name": "r²SCAN, with Bader's analysis of the density", "program": "our DFT code", "known_error": "In our tests on over 100 crystals, our DFT code's and VASP's mean charges of an element differed by 0.01 e in the median, and by about 0.3 e at most, in perchlorates, where our DFT code's match a calculation with all the electrons."}, "notes": ["Sites are numbered by element in the order of the structure's list, and are given only where an element's atoms differ by 0.05 e or more.", "A Bader charge is not an oxidation state: in a salt it's usually smaller, and in an alloy it also counts how the atoms share the space.", "Our own script averages the atoms' charges, and gives any maximum of the density on a bond between two like atoms of a non-metal or metalloid to those atoms.", "Electrons between the atoms, as in an electride, count as an atom's unless the density has a maximum there.", "The values leave out spin–orbit coupling.", "The remaining notes are on the crystal's structure and ground state.", "r²SCAN can give a metal moments that are too large, or that the real one lacks, and can choose the wrong order."], "values": {"mean_charges_e": {"Hf": 1.43, "Co": -0.81, "Si": -1.16}, "charges_of_unlike_sites_e": {"Hf1": 1.55, "Hf2": 1.37, "Hf3": 1.38, "Si1": -0.65, "Si2": -1.45, "Si3": -1.38}, "mean_basin_volumes_Å3": {"Hf": 14.4, "Co": 13.7, "Si": 18.1}}, "structure": {"cell": {"a": 9.77, "b": 3.821, "c": 12.697, "beta": 110.49}, "sites": [["Hf", "4i", 0.0221, 0, 0.3787], ["Hf", "4i", 0.1055, 0, 0.9191], ["Hf", "4i", 0.2471, 0, 0.2261], ["Co", "4i", 0.2598, 0, 0.5896], ["Si", "4i", 0.3663, 0, 0.4524], ["Si", "4i", 0.3848, 0, 0.9248], ["Si", "4i", 0.46, 0, 0.7618]], "relaxed_in": "r²SCAN", "starting_structure": "a calculated one from the Alexandria database"}, "ground_state": {"method": "r²SCAN", "program": "our DFT code", "energy_above_hull_meV_per_atom": 0, "magnetic_order": "antiferromagnetic"}, "run_times": {"this_property": ["Our DFT code, r²SCAN single point with Bader charges (28 atoms, 225 k-points, spin-polarised): 2.4 min on 16 vCPUs (AMD EPYC)."]}}